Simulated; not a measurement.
{"fragment": "O", "formula": "O", "covered_by": "O*, 12 in the cell, or 8.9 a nm²", "face": "Ru(10-15)", "about": "Part of a network of reactions for the thermal atomic layer deposition of Ru on itself. The slab was cut from the crystal at rev-vdW-DF2's lattice (a = 2.711, c = 4.276 Å), and is 7.2 Å thick, with its lowest 50% of atoms held. It has narrow (0001) terraces, between steps of both close-packed sorts. In rev-vdW-DF2's tests of this slab with Cl, CO and an adatom, a finer k-mesh than the energies' moved an energy of adsorption by up to 0.01 eV (0.6%), a wider cell (where the site was the same) by 0.01 eV (0.6%), and more held layers by 0.13 eV (7.0%), where the percentages are of those energies' mean size.", "method": "Plane-wave PAW DFT in our DFT code. rev-vdW-DF2 made the structures and vibrations, from starts that learned potentials proposed, and r²SCAN+rVV10, optB88-vdW and RPBE are single points on those structures. optB88-vdW is close kin to rev-vdW-DF2, so their agreement shows little. RPBE has no dispersion, so it binds large fragments too weakly, to the slab and to each other. A star marks what is adsorbed. Energies are electronic, with no zero-point energy unless they say so. PET-MAD ran with D3 dispersion. The slab is Ru80, with its lowest 40 atoms held, in a cell of 1.35 nm² by 22.5 Å, with a dipole correction. Its k-mesh is 2×2 shifted for structures and 3×3 for energies, which are extrapolated from a Gaussian smearing of 0.2 eV. Each energy had a search for lower electronic states. rev-vdW-DF2's also tested for a magnet, and the other methods have spin only where it found one. In a bond or a structure the slab's atoms are marked (s) and the layer's (l), and z is from the slab's highest atom under the layer alone. Atoms count as bonded within 1.22 times the sum of their covalent radii plus 0.1 Å, and hollows of different stacking aren't told apart. Wavenumbers are with the slab held still, so by the reduced mass the stretch of a bond to one of its atoms is too low, by up to about half where that atom is much the lighter. The layer is held still too, so the stretch of a heavy atom's bond to one of its light atoms can be several times too low. The layer's copies are spectators, and whatever the equation names is added to them. Every structure has that same count, which stay whole on the slab but are arranged anew, and its energy is taken against the layer alone, as its own search arranged it, which needn't be the lowest way. What is added can squeeze the spectators into the rest of a small cell, which can cost more than on a wide face at this coverage. Only a metal atom that is added, bare or in a complex, may bond to spectators, and not if one of its ligands is their like. Any other bond to one counts as another species, and so as another step. Whether such a layer would form, or last at a process's temperature, isn't tested here.", "the_layer_alone_in_rev-vdW-DF2": {"copies_by_their_bonds": {"O to 3 Ru": 8, "O to 2 Ru": 4}}, "known_errors": ["Against 9 binding energies of H, O and small molecules on Ru, Rh and Ir, derived from measurements, the mean absolute error was 0.33 eV (29% of the mean size) in rev-vdW-DF2, 0.49 (43%) in r²SCAN+rVV10, 0.33 (29%) in optB88-vdW and 0.29 (25%) in RPBE. In rev-vdW-DF2, all of them were too strong. RPBE's error is mostly that of NH₃ and two alkanes, which it binds too weakly or not at all. In rev-vdW-DF2, 7 differences between them of over 0.2 eV (0.61 on average) were 25% off, and 100% had the right sign. So rev-vdW-DF2 missed our pass mark (0.2 eV and 25%, with differences under 50% off and 85% right in sign). Trends between faces are barely tested. No measured case had a halogen, a precursor or a large ligand, or was on Mo or a compound.", "That check is of clean faces. Among spectators only two values were checked, water's binding among O on Ru and CO's barrier to burning among O on Rh (with 0.44 of a layer, against the measured 0.5), and the mean absolute error was 0.18 eV (20% of the mean size) in rev-vdW-DF2, 0.33 (37%) in r²SCAN+rVV10, 0.18 (21%) in optB88-vdW and 0.27 (30%) in RPBE. These are too few for a pass.", "A lower arrangement may exist. A fragment that is no step's reactant has seldom had such a start.", "Of 161 random states and tops on covered faces, a search twice as long from another seed found one lower by over 0.1 eV for 29 (18%), by 1.12 eV at most, and only a higher one for 25. It found one for 1 of the 2 that had none.", "In 14 random cases with no spin in the narrower cells, VASP's r²SCAN+rVV10 gave the saddles' heights over their two ends within 0.008 eV of this program's on average (1.0% of their mean size), and 0.04 eV at worst."], "search": "The learned potential PET-MAD relaxed 64 starts, and then 32 changes to the lowest. Some were set aside, as it bonded to a spectator (8 starts). Another learned potential relaxed the lowest again. DFT relaxed 7 of the proposed structures. The given state is from one that was taken from the path of a step.", "reaction": "H2O(g) → O* + H2(g)", "its_energy_eV": {"covered": {"rev-vdW-DF2": 0.51, "r²SCAN+rVV10": 0.49, "optB88-vdW": 0.44, "RPBE": 0.99, "range": "0.55 eV, 91% of their mean size (0.07 eV without RPBE)", "signs": "agree"}, "clean": {"rev-vdW-DF2": -0.78, "r²SCAN+rVV10": -0.83, "optB88-vdW": -0.83, "RPBE": -0.46}}, "rise_from_the_clean_face_eV": {"rev-vdW-DF2": 1.28, "r²SCAN+rVV10": 1.32, "optB88-vdW": 1.27, "RPBE": 1.45, "range": "0.18 eV, 14% of their mean size (0.05 eV without RPBE)", "signs": "agree"}, "in_rev-vdW-DF2": {"bonded": "O to 2 Ru", "bonded_on_the_clean_face": "O to 2 Ru", "bonds_to_the_slab_Å": {"O1–Ru(s)": [1.89, 1.89]}, "bader_charge_e": -0.77, "work_function_eV": {"the_layer_alone": 6.38, "with_it": 6.32}, "wavenumbers_cm-1": "143 425 611", "to_the_nearest_spectators_Å": ["O1–O(l) 3.12", "O1–O(l) 3.12", "O1–O(l) 3.47"], "structure_Å": "O1 0.00 0.00 0.68; Ru(s) 1.02 1.40 -0.07; Ru(s) 1.30 -1.15 -0.07; O(l) -1.72 2.46 -0.17; O(l) -1.17 -2.77 -0.16; O(l) 2.54 -2.37 0.72"}, "run_times": ["a search for a fragment's layers with the learned potential PET-MAD (112 atoms): 3,385 s on 16 vCPUs (AMD EPYC).", "anneals by molecular dynamics, and relaxations with a learned potential, and not DFT (92 atoms): 122 s on one shared H100.", "relaxations with a learned potential, and not DFT, 2 runs (92 to 93 atoms): 2 s each on one shared H100.", "rev-vdW-DF2 relaxation of a slab in our DFT code, 12 runs (92 to 93 atoms): 61 to 267 s each on 16 vCPUs (AMD EPYC, Intel Xeon).", "rev-vdW-DF2 single point on a slab in our DFT code, with a search for lower electronic states, 4 runs (92 to 93 atoms): 49 to 952 s each on 16 vCPUs (AMD EPYC, Intel Xeon).", "a search for a fragment's poses with the learned potential PET-MAD (81 atoms): 63 s on 16 vCPUs (AMD EPYC).", "a search for a fragment's poses among spectators with the learned potential PET-MAD (93 atoms): 194 s on 16 vCPUs (Intel Xeon).", "r²SCAN+rVV10 single point on a slab in our DFT code, with a search for lower electronic states, 2 runs (92 to 93 atoms): 180 to 301 s each on 16 vCPUs (AMD EPYC).", "optB88-vdW single point on a slab in our DFT code, with a search for lower electronic states, 2 runs (92 to 93 atoms): 104 to 114 s each on 16 vCPUs (AMD EPYC, Intel Xeon).", "RPBE single point on a slab in our DFT code, with a search for lower electronic states, 2 runs (92 to 93 atoms): 46 to 83 s each on 16 vCPUs (AMD EPYC).", "rev-vdW-DF2 force constants of an adsorbate by finite differences in our DFT code (93 atoms): 152 s on 16 vCPUs (AMD EPYC)."]}